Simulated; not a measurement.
{"formula": "Mg3ZnO4", "space_group": "Cmmm", "property": "point defect", "of": {"defect": "Mg on Zn's site"}, "method": {"name": "r²SCAN supercell at one k-point, searched from several starting structures in PBEsol, corrected for its size, and set against HSE06's band edges", "program": "VASP 6.6.1, with our DFT code for the band edges and the permittivity, and pydefect 0.10.1 for the correction"}, "notes": ["Charges from +2 to −2 were calculated, in a supercell of 96 atoms whose images lie 10.3 Å apart. There, at one mean-value k-point, away from Γ, VASP relaxed 14 defect structures with PBEsol, and then, with r²SCAN, the best at each charge that the defect held. A relaxation stops, often at its first step in the second functional, once it is predicted to gain under 4 meV more in the first or 8 meV in the second, and that gain is counted. One that runs out of steps may have up to 50 meV left. The size correction (after Kumagai and Oba) uses a static permittivity of 12.0 to 12.8 by axis.", "O₂ is taken as no richer than at 1000 K and 1 bar, and all else is at 0 K.", "An electron that might trap itself beside it wasn't sought. Only the nearest neighbours are listed, so longer bonds may be left out. HSE06 often makes so wide a gap too narrow, by a few tenths of an eV or, in the widest, by over 2 eV, so levels may lie further from one edge or both than is given, and one just inside the true gap may be missed. The edges' error also passes into the formation energies of charged states, and of those with a shallow or localised carrier.", "The remaining notes are on the crystal's structure and ground state.", "The gap in r²SCAN is typically 20 to 30% too narrow, by our tests."], "caution": "Some of these results are doubtful; see the notes after them.", "structure": {"cell": {"a": 5.965, "b": 8.44, "c": 2.987}, "sites": [["Mg", "2a", 0, 0, 0], ["Mg", "4f", 0.25, 0.25, 0.5], ["Zn", "2b", 0.5, 0, 0], ["O", "4h", 0.2452, 0, 0.5], ["O", "4i", 0, 0.2473, 0]], "relaxed_in": "r²SCAN", "starting_structure": "a calculated one from the Alexandria database"}, "values": {"host_band_gap_eV": 5.29, "stable_charges": [0], "transition_levels": [], "formation_energy_with_fermi_level_at_valence_band_top_eV": {"0": -0.29}, "formation_energy_with_fermi_level_in_mid_gap_eV": -0.29, "growth_for_these_energies": {"favours_the_defect": "most", "chemical_potentials_from_elements_at_0_K_eV": {"Mg": -2.67, "Zn": 0.0}, "in_equilibrium_with": ["the phases into which the crystal would decompose, in its place", "solid MgO from the Materials Project", "solid ZnO from the Materials Project"]}}, "ground_state": {"method": "r²SCAN", "program": "our DFT code", "energy_above_hull_meV_per_atom": 24, "magnetic_order": "none"}, "notes_on_the_results": {"notes": ["Its formation energy is below zero at every Fermi level, so either the crystal takes up this defect in bulk, or a competing phase that would limit it isn't listed.", "Aligned by the mean electrostatic potential, HSE06's valence-band top lies 0.94 eV below r²SCAN's, and its conduction-band bottom 0.16 eV above r²SCAN's, whose gap is 4.19 eV with the supercell's settings. Unless it is said below, a deep level stays put while those edges move, so its depth changes by that edge's shift.", "At a charge of 0, it has 6 O at 2.11 Å, where Zn had 6 O at 2.13 Å. At a charge of +1 the defect has the localised hole. 33% of its orbital is on one Zn, with 55% in all on four O nearby. The Zn's 6 bonds to O, of 2.14 Å, change by between −0.12 and +0.01 Å.", "These energies put the crystal 24 meV per atom above its competing phases of other formulas, which is within the functional's error, so it is taken as level with them, which narrows the chemical potentials' range or fixes them.", "The following capture's numbers are only for information, and aren't settled, since the energy of one of its two charges isn't. At a charge of +1 the defect can capture an electron from the conduction-band bottom, which frees 4.64 eV. The atoms then move, by 1.2 amu^½ Å in mass-weighted distance, and give 0.96 eV to phonons, so the emission peaks at 3.68 eV. Of that relaxation, 0.41 eV is the correction for the cell's size, mostly for the ions' polarisation beyond it. The motion and its forces are only those within the cell. By the forces that set off that motion, the phonons' mean energy is 71 meV, and so the Huang–Rhys factor is 14. That makes the band 0.61 eV wide at half its height in the cold, and 0.65 eV at 300 K. The two states' parabolas cross 3.5 eV up, which is the classical barrier to capture without light. Any error in HSE06's gap passes into these energies.", "A hole traps itself beside it by 0.65 eV, and in the perfect crystal by 0.63 eV, so the defect hardly binds it, and the energy and levels at a charge of +1 aren't counted.", "These numbers aren't settled, and are only for information. With the Fermi level at the valence-band top, the formation energy came out at −0.95 eV at a charge of +1. A localised carrier's energy is from an orbital of the distorted cell without it, and moves with its band edge from r²SCAN to HSE06. Counted from the valence-band top, the runs put the level (+1/0) at 0.65 eV.", "Another form of this crystal is 1 meV per atom lower, so this one may be unstable to a distortion that this supercell can't hold."], "on_the_method": {"known_error": "This sort of defect wasn't checked systematically, but donors' levels deeper than 0.1 eV were 0.4 eV from measured ones on average, and anion vacancies' 0.6 eV; formation energies were 0.5 eV off for Schottky and Frenkel pairs, nearly all in halides, and a like calculation of neutral oxygen vacancies was 0.8 eV off."}}, "run_times": {"this_property": ["Our DFT code, r²SCAN single point (8 atoms, 120 k-points): 3 s on 4 vCPUs (AMD EPYC).", "Our DFT code, HSE06 single point with band energies (8 atoms, 105 k-points, bands at 4 k-points): 17 s on 16 vCPUs (Intel Xeon).", "Our DFT code, r²SCAN single point with band energies (8 atoms, 250 k-points, bands at 4 k-points): 4 s on 4 vCPUs (AMD EPYC).", "Our DFT code, r²SCAN DFPT Γ-point phonons, permittivity and Born charges with their ground state (8 atoms, 120 k-points, further k-points of its own for the field's response): 10 s on 16 vCPUs (AMD EPYC).", "pydefect, finite-size charge corrections, 14 runs: 2 to 5 s each on 4 vCPUs (AMD EPYC), summing to 45 s.", "Its runs, timed or not, include those on the perfect crystal, and any on an element, but not those behind its hull of competing phases."]}}